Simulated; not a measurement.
{"formula": "CaAu2F12", "space_group": "C2", "property": "electronic permittivity and Born charges", "method": {"name": "HSE06 perturbation theory, with the ions held, on the structure from r²SCAN+rVV10", "program": "dft", "known_error": "In our tests of HSE06 on 19 crystals without moments, the electronic permittivity was typically 2% from the measured one, and at worst 35% too low."}, "notes": ["The indices and the reflectance, at normal incidence, hold well below the gap and above the vibrations, and the polarisability is by Clausius and Mossotti's relation. A single permittivity is a mean over directions, and the single index and the reflectance follow from the mean electronic permittivity. The principal indices are listed lowest first, and the birefringence is their spread.", "Tensors have x along a and y in the plane of a and b, and a Born tensor is that of the atom at its site's listed position, with a row for each direction of the field. An element's sites are numbered in the structure's order.", "The structure's stability wasn't tested in HSE06.", "The values leave out spin–orbit coupling.", "The remaining notes are on the crystal's structure and ground state.", "In our tests on compounds of Rh, Ir, Pd, Pt or Au with oxygen or a halogen, the gap in r²SCAN+rVV10 was typically 30 to 50% narrower than HSE06's, which may itself be too wide."], "values": {"electronic_permittivity": 2.52, "refractive_index": 1.59, "principal_refractive_indices": [1.584, 1.586, 1.59], "birefringence": 0.006, "reflectance_below_the_gap": 0.051, "electronic_polarisability_Å3_per_formula_unit": 16.8, "electronic_permittivity_tensor": [[2.51, 0, -0.01], [0, 2.51, 0], [-0.01, 0, 2.53]], "born_charges_e": [{"site": "Ca", "mean": 2.68, "tensor": [[2.56, 0, -0.03], [0, 2.52, 0], [0, 0, 2.95]]}, {"site": "Au", "mean": 3.02, "tensor": [[3.04, 0.05, -0.07], [-0.05, 3.02, -0.01], [-0.01, -0.01, 3.02]]}, {"site": "F1", "mean": -0.97, "tensor": [[-0.87, 0.38, -0.5], [0.51, -0.99, 0.66], [-0.55, 0.52, -1.06]]}, {"site": "F2", "mean": -0.98, "tensor": [[-0.57, -0.33, -0.31], [-0.21, -1.31, -0.77], [-0.18, -0.75, -1.07]]}, {"site": "F3", "mean": -0.98, "tensor": [[-1.39, -0.24, 0.83], [-0.11, -0.52, 0.11], [0.74, 0.21, -1.04]]}, {"site": "F4", "mean": -0.47, "tensor": [[-0.75, 0.03, 0.32], [0.01, -0.24, 0], [0.32, 0, -0.43]]}, {"site": "F5", "mean": -0.48, "tensor": [[-0.39, -0.23, -0.13], [-0.23, -0.6, -0.27], [-0.16, -0.28, -0.45]]}, {"site": "F6", "mean": -0.48, "tensor": [[-0.35, 0.23, -0.13], [0.2, -0.63, 0.27], [-0.15, 0.28, -0.44]]}]}, "structure": {"cell": {"a": 5.104, "b": 8.717, "c": 9.591, "beta": 100.35}, "sites": [["Ca", "2a", 0, 0, 0], ["Au", "4c", 0.0849, 0.6629, 0.2642], ["F", "4c", 0.0921, 0.5033, 0.8614], ["F", "4c", 0.1221, 0.8126, 0.8616], ["F", "4c", 0.146, 0.1734, 0.8567], ["F", "4c", 0.1865, 0.6542, 0.6277], ["F", "4c", 0.2171, 0.0135, 0.6218], ["F", "4c", 0.2414, 0.32, 0.6213]], "relaxed_in": "r²SCAN+rVV10", "starting_structure": "a guess, made by putting other elements into another crystal's structure, and relaxing or resizing it with learned potentials"}, "ground_state": {"method": "r²SCAN+rVV10", "program": "dft", "energy_above_hull_meV_per_atom": 0, "magnetic_order": "none"}, "notes_on_the_results": {"notes": ["Light that passes straight through the layers has indices of 1.585 and 1.586, which differ by 0.000.", "The remaining notes are on the crystal's structure and ground state.", "The crystal's relaxation began in space group P1 with 15 atoms in the primitive cell, and ended within 0.03 Å of the higher symmetry of space group C2.", "An estimate puts this formula's other structure higher. It rests on a stored DFT result in the DFT code's r²SCAN, shifted by a fit to the scale of the DFT code's r²SCAN+rVV10. Only the shift depends on a structure that a learned potential relaxed."]}, "run_times": {"this_property": ["HSE06 single point (15 atoms, 24 k-points): 36 s on 16 vCPUs (Intel Xeon).", "HSE06 DFPT permittivity and Born charges with their ground state (15 atoms, 24 k-points, further k-points of its own for the field's response): 1.8 min on 16 vCPUs (Intel Xeon).", "Together these used 39 vCPU-minutes."]}}